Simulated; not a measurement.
{"formula": "Ba2CaO2F2", "space_group": "I4/mmm", "property": "elastic stiffness", "method": {"name": "r²SCAN, from the stresses under strains of about 1% with the atoms relaxed, at 0 K", "program": "dft", "known_error": "In our tests of r²SCAN on semiconductors and insulators without moments, the bulk modulus was typically 6% from the measured one (167 crystals), and the shear modulus 4%, mostly too high (57)."}, "notes": ["The constants are the independent ones, in Voigt's notation, with x along a and y in the plane of a and b.", "The first three moduli are a polycrystal's, as Hill's means of Reuss's and Voigt's bounds, and they give the sound speeds and the Debye temperature. The hydrostatic bulk modulus is a single crystal's, in the limit of zero pressure. The minimum conductivity is Cahill's estimate of what vibrations alone would carry in the same solid fully disordered, at high temperature, and isn't the crystal's.", "An elastically stable crystal can still have unstable vibrations.", "The remaining notes are on the crystal's structure and ground state.", "The gap in r²SCAN is typically 20 to 30% too narrow, by our tests."], "caution": "Some of these results are doubtful; see the notes after them.", "structure": {"cell": {"a": 4.445, "c": 13.334}, "sites": [["Ba", "4e", 0, 0, 0.3749], ["Ca", "2a", 0, 0, 0], ["O", "4c", 0, 0.5, 0], ["F", "4e", 0, 0, 0.1795]], "relaxed_in": "r²SCAN", "starting_structure": "a calculated one from the Alexandria database"}, "values": {"bulk_modulus_GPa": 68.9, "shear_modulus_GPa": 29.9, "young_modulus_GPa": 78.3, "poisson_ratio": 0.31, "elastically_stable": true, "elastic_constants_GPa": {"C11": 142, "C12": 29.1, "C13": 33.8, "C33": 143, "C44": 13.5, "C66": 41.8}, "density_g_per_cm3": 4.85, "hydrostatic_bulk_modulus_GPa": 68.9, "bulk_modulus_bounds_GPa": [68.9, 68.9], "shear_modulus_bounds_GPa": [24.0, 35.8], "universal_anisotropy_index": 2.5, "bulk_over_shear_modulus": 2.31, "young_moduli_along_x_y_z_GPa": [131, 131, 130], "linear_compressibilities_along_x_y_z_per_TPa": [4.93, 4.93, 4.64], "longitudinal_sound_speed_km_per_s": 4.74, "transverse_sound_speed_km_per_s": 2.48, "mean_sound_speed_km_per_s": 2.78, "debye_temperature_K": 311, "minimum_lattice_thermal_conductivity_W_per_m_K": 0.76}, "ground_state": {"method": "r²SCAN", "program": "dft", "energy_above_hull_meV_per_atom": 96, "magnetic_order": "none"}, "notes_on_the_results": {"notes": ["The crystal is so anisotropic that its polycrystal's shear modulus, and what follows from that, is only a rough guide."]}, "run_times": {"this_property": ["r²SCAN relaxation in a fixed cell for the elastic constants, 5 runs (7 atoms, 147 k-points): from 8 s (1 step) to 20 s (6 steps) on 4 vCPUs, summing to 66 s."]}}